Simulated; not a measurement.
{"formula": "Y4Mg7Ge6", "space_group": "C2/m", "property": "electric field gradients and quadrupole couplings", "method": {"name": "r²SCAN", "program": "dft", "known_error": "In our tests on 74 crystals, none a known magnet or with a U, 83 quadrupole couplings lay typically 10% from the measured ones, but small ones can be far off, and in four salts with nearly degenerate d orbitals Fe's Mössbauer splittings were mostly 1.6 to 3 times too large."}, "notes": ["The gradients are for atoms at rest. Vzz is the tensor's principal value of largest size. A coupling is the size of eQVzz/h, for the isotope's tabulated quadrupole moment Q (Stone, IAEA, INDC(NDS)-0833, 2021). A site's number counts its element's sites in the structure's order.", "The gradients are those of the magnetic state, whose order, uneven filling of the orbitals or slight distortion can give a site a gradient or an asymmetry that the structure's symmetry forbids. Where it makes a site's atoms differ, the largest is given. An NQR line leaves out the hyperfine field of that order, which would split it."], "caution": "Some of these results are doubtful; see the notes after them.", "structure": {"cell": {"a": 16.334, "b": 4.337, "c": 12.309, "beta": 122.06}, "sites": [["Y", "4i", 0.1314, 0, 0.3395], ["Y", "4i", 0.2326, 0, 0.1126], ["Mg", "2a", 0, 0, 0], ["Mg", "4i", 0.19, 0, 0.6517], ["Mg", "4i", 0.4365, 0, 0.1014], ["Mg", "4i", 0.4585, 0, 0.3598], ["Ge", "4i", 0.112, 0, 0.8149], ["Ge", "4i", 0.3515, 0, 0.482], ["Ge", "4i", 0.3774, 0, 0.8443]], "relaxed_in": "r²SCAN", "starting_structure": "a guess, made by putting other elements into another crystal's structure, and relaxing or resizing it with learned potentials"}, "values": {"sites": {"Y1": {"Vzz_1e21_V_per_m2": 2.87, "asymmetry": 0.57}, "Y2": {"Vzz_1e21_V_per_m2": 3.49, "asymmetry": 0.4}, "Mg1": {"Vzz_1e21_V_per_m2": 1.36, "asymmetry": 0.32, "Vzz_axis": "at 80° to its shortest bond (to Ge)", "isotope": "25Mg", "quadrupole_coupling_size_MHz": 6.53, "highest_NQR_line_MHz": 1.92}, "Mg2": {"Vzz_1e21_V_per_m2": 1.53, "asymmetry": 0.46, "Vzz_axis": "along a", "isotope": "25Mg", "quadrupole_coupling_size_MHz": 7.37, "highest_NQR_line_MHz": 2.13}, "Mg3": {"Vzz_1e21_V_per_m2": -0.32, "asymmetry": 0.98, "isotope": "25Mg", "quadrupole_coupling_size_MHz": 1.53, "highest_NQR_line_MHz": 0.407}, "Mg4": {"Vzz_1e21_V_per_m2": -1.34, "asymmetry": 0.82, "Vzz_axis": "towards a neighbouring Ge", "isotope": "25Mg", "quadrupole_coupling_size_MHz": 6.44, "highest_NQR_line_MHz": 1.76}, "Ge1": {"Vzz_1e21_V_per_m2": 4.54, "asymmetry": 0.24, "isotope": "73Ge", "quadrupole_coupling_size_MHz": 21.5, "highest_NQR_line_MHz": 3.57}, "Ge2": {"Vzz_1e21_V_per_m2": -6.01, "asymmetry": 0.98, "isotope": "73Ge", "quadrupole_coupling_size_MHz": 28.5, "highest_NQR_line_MHz": 4.35}, "Ge3": {"Vzz_1e21_V_per_m2": 2.86, "asymmetry": 0.17, "isotope": "73Ge", "quadrupole_coupling_size_MHz": 13.6, "highest_NQR_line_MHz": 2.25}}}, "ground_state": {"method": "r²SCAN", "program": "dft", "energy_above_hull_meV_per_atom": 32, "magnetic_order": "ferromagnetic", "kind_of_order_is_decided_in_this_method": false}, "notes_on_the_results": {"notes": ["At Y1, Y2, Ge1, Ge2 and Ge3, a coarser mesh of k-points may change the gradient by up to a quarter, or by 0.04 × 10²¹ V/m² where it is small.", "Where the asymmetry is near 1, Vzz's sign and axis say little.", "The remaining notes are on the crystal's structure and ground state.", "The magnetic order is undecided, since the lowest states are too close to rank with confidence. DFT often gives a metal weak moments that the real one lacks, so this one's may not be real."]}, "run_times": {"this_property": ["r²SCAN single point with electric field gradients, 2 runs (17 atoms, spin-polarised): 76 s (240 k-points) and 2.2 min (525 k-points) on 16 vCPUs (AMD EPYC)."]}}